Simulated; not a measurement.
{"formula": "NiIn3Sn", "space_group": "C2/m", "property": "optical response and colour of a metal", "method": {"name": "r²SCAN", "program": "dft", "known_error": "In our tests on 21 metals, its reflectance near 633 nm missed the measured one by 4 percentage points in the median, but by 19 to 28 in copper, TiN and AuAl₂, and in an earlier test by 38 in VN."}, "notes": ["The spectrum is that of independent particles, without local fields or spin–orbit coupling. The free electrons' damping isn't calculated, but taken as 0.1 eV. The transitions between bands are smeared by 0.1 eV, and their lifetimes, which would smooth peaks and dips, are left out.", "A reflectance is a flat surface's at normal incidence, and the colour is that of its mirror reflection in daylight. They and ε are means over polarisations. The film is free-standing and has that mean ε, and the sunlight is AM1.5G. The sphere is far smaller than the wavelength, and a value for a range is a mean over photon energy.", "The lowest plasmon is taken as the first energy at which ε₁ rises through zero with an ε₂ under 2, or under 5 if that zero is sharp. The strongest peak of energy loss can lie far higher. Over 8 eV ε₁ often grazes zero, so the plasmon can be many eV wide, and another zero could have counted. Its energy hasn't been tested against measurement.", "The remaining notes are on the crystal's structure and ground state.", "r²SCAN puts grey tin, the reference for Sn, about 0.1 eV per atom too far below white tin, the metal (against the real difference in Mehl et al., arXiv:2010.07168). So a metal's formation energy can be about 0.1 eV too high for each Sn atom, as our fit to measured intermetallics also finds, with a wide scatter. That changes its energy above the hull only where elemental Sn is a competing phase."], "structure": {"cell": {"a": 10.578, "b": 8.224, "c": 6.61, "beta": 128.07}, "sites": [["Ni", "4i", 0.2421, 0, 0.1212], ["In", "4i", 0.4519, 0, 0.6676], ["In", "8j", 0.2436, 0.3065, 0.2122], ["Sn", "4i", 0.0588, 0, 0.2761]], "relaxed_in": "r²SCAN", "starting_structure": "a calculated one from the Alexandria database"}, "values": {"unscreened_plasma_energy_of_free_electrons_eV": 5.71, "least_unscreened_plasma_energy_over_polarisations_eV": 5.51, "polarisation_of_plasmon_and_onset": "none, as they are those of the mean ε", "lowest_plasmon_eV": 12.12, "interband_onset_eV": null, "reflectance_percent": {"450 nm": 71, "550 nm": 71, "633 nm": 73, "650 nm": 74}, "permittivity_at_633_nm": {"ε1": -19, "ε2": 28}, "interband_ε2": {"0.5 eV": 143, "0.75 eV": 81, "1 eV": 48, "1.25 eV": 37, "1.5 eV": 37, "2 eV": 27, "3 eV": 14, "5 eV": 3.8}, "plasmonic_quality_−ε1/ε2_at_633_nm": 0.69, "colour_CIELAB": {"L*": 88, "a*": 1, "b*": 0, "C*": 1}, "sunlight_absorbed_by_an_opaque_piece_percent": 25, "daylight_through_a_10_nm_film_percent": 15, "width_of_hyperbolic_range_eV": 0.0, "absorption_of_a_small_sphere_in_water_um2_per_um3": {"400 to 700 nm": 9.9, "700 to 1350 nm": 2.8}, "mean_interband_ε2_from_800_to_2500_nm": 62}, "ground_state": {"method": "r²SCAN", "program": "dft", "energy_above_hull_meV_per_atom": 102, "magnetic_order": "none"}, "notes_on_the_results": {"notes": ["The free electrons' plasma energy is 5.71 eV (5.9 at 11° from c, 5.7 along b and 5.5 at 27° from a). With the transitions between bands, the lowest plasmon lies at 12.12 eV, where the mean ε₁ rises through zero and ε₂, with the free electrons' part, is 0.37.", "The mean ε₂ of the transitions between bands is already over 1 at 0.3 eV, the lowest energy that is looked at, so no onset is given. A clear window, in which it stays under 1 just above the plasmon, is looked for only where the plasmon lies under 5 eV.", "At 633 nm, depending on the polarisation, the reflectance runs from 72 to 75%, a contrast of 3 points.", "The absorption of a small sphere of it in water has no strong, clear peak between 0.5 and 5 eV, but rises to 97 μm² per μm³ by 5 eV. The sphere's plasmon needs ε₁ near −3.5 and a small ε₂."]}, "run_times": {"this_property": ["r²SCAN single point with independent-particle optics (10 atoms, 256 k-points, 128-point k-mesh for the optics, 147 bands, k·p interpolation between the k-points): 3.3 min on 4 vCPUs (Intel Xeon)."]}}